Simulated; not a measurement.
{"defect": "interstitial H", "place": "0.4 Å into the monolayer MoS₂ from interface 2, monolayer MoS₂ over amorphous SiO₂", "stack": "amorphous SiO₂ on monolayer MoS₂", "series": ["interstitial H in a stack of amorphous SiO₂ on monolayer MoS₂, by its depth at interface 2, monolayer MoS₂ over amorphous SiO₂"], "model": "The clean cell has 183 atoms and is 12.7 × 11.0 Å in the plane. It repeats 6 Å of monolayer MoS₂ and 16 Å of amorphous SiO₂, with no vacuum. The periodic stack alternates unstrained monolayer MoS₂ with amorphous SiO₂, whose outermost O atoms are 14 Å apart, across van der Waals gaps. The oxide's faces have 2.9 hydroxyl groups per nm². The oxide was melted and quenched alone, between flat walls, on the learned potential NEP89, and then annealed on the learned potential PET-MAD, while a restraint kept the film from polarising along the normal. This one was chosen from 8 that r²SCAN+rVV10 relaxed, by their energies, gaps, built-in fields and odd coordinations. r²SCAN+rVV10 aged it by keeping whichever of 84 local disturbances lowered it, and relaxed its atoms and its period. It is one model of many possible local structures.", "method": "Plane-wave PAW DFT in our DFT code, with waves that fade out about a cutoff of 510 eV and end at 561, the one k-point (¼, ¼, ¼) and 0.01 eV of Gaussian smearing. The meta-GGA r²SCAN and the screened hybrid HSE06 each relaxed all the atoms, at a fixed lattice. In this stack r²SCAN has rVV10 and HSE06 has D3(BJ), and the others have no dispersion. In the model that corrects for periodic images, the sheet has its bulk crystal's permittivities over one layer's spacing, and a further 0.6 Å of vacuum, with smoothed edges, parts it from the insulator on each side. That width was fitted to the far atoms' potentials in 58 charged states of such stacks with glasses, and in five with h-BN. The learned potential PET-MAD, which knows no charge, relaxed 64 starts near this site and proposed 17 forms. Rough neutral single points, and then the relaxed states' orbitals, suggested which charges could be stable with the Fermi level between about -0.3 and 2.4 eV on HSE06's scale below. No charge past ±4 was tried, nor past ±2 in a cell that differs from the clean one only by an O atom or an added H. r²SCAN relaxed the likeliest forms, and some that were built by rule, with the charge +1, 0 or −1. In each charge that it held, it also relaxed any new form among the lowest two that another learned potential found from those forms and 32 or more distortions. That search had two rounds, whose starts and forms are counted together, repeats included. The second had more and other distortions, and handed up to twice as many forms to r²SCAN. HSE06 relaxed the lowest of them and further starts, with the charge +1, 0 or −1. Each charge's lowest state was then solved again, in every functional, with a free spin and a search for lower electronic states. A charge counts only if it stays at the defect. Its periodic images are removed by this study's own solution of Komsa and Pasquarello's model, with a Gaussian charge and a fitted dipole between layers of calculated permittivity, lined up at the far atoms. As a check, HSE06 relaxed each state again in a cell of twice the area, without that search. A layer's band edges are calculated apart, in the same functional on a k-mesh, and lined up by the potential at its inner atoms. They are the bulk material's, and lack a thin layer's confinement, though a monolayer's are those of the lone sheet. A crystal's have r²SCAN's shift from spin–orbit coupling, which nothing else has, and a glass's lie in the tails of its bands. No energy has vibrations or temperature.", "known_errors": "Against 10 measured levels of dangling bonds at Si and SiC under SiO₂, HSE06 was 0.58 eV off on average (28% of the gap). That failed our check, as it did no better between like cases than predicting no change. On Si its +1/0 levels were on average 0.31 eV too low (28%), and its 0/−1 levels 0.13 eV too high (12%). On SiC those of a C adatom over a second-layer C, which may not be the measured centre, were 2.01 eV too high (62%). Against 46 measured levels of main-group defects in bulk crystals, placed in the middle of such stacks' channels, HSE06 gave a value for 43, and was 0.13 eV off on average (7% of the gap). That missed our marks, but beat predicting no change between like cases. Against 24 measured levels of transition metals placed likewise, HSE06 was 0.18 eV off on average (13% of the gap). That passed our check. Against 9 measured levels in insulators, which are less surely assigned, HSE06 gave a value for 7, and was 0.54 eV off on average (8% of the insulator's calculated gap), mostly too low. That missed our marks, but beat predicting no change between like cases. Against 36 measured valence offsets at insulators, HSE06 was 0.73 eV off on average (36% of their size), mostly too low. That missed our marks, but beat predicting no change between like cases. HSE06's isotropic hyperfine couplings were a median of 22% from 9 measured ones. That missed our marks, but beat predicting no change between like cases. This stack's HSE06 barrier for holes from MoS₂ into amorphous SiO₂, as a mean over its interfaces, is 1.17 eV (30%) under one laboratory's measurement. A 4×4 k-mesh moved r²SCAN's formation energies of seven defects by up to 0.03 eV (about 1%) in a stack on Si that is 12 Å wide, and a Si vacancy's by 0.18 eV (about 5%) in one of 11 Å. The search for forms had one round unless the method says two, and it can miss a lower one, above all in a glass. After one round, a harder search put some charge over 0.1 eV lower in r²SCAN in 18 of 70 random defects, by 0.55 eV on average (19% of those formation energies) and up to 1.3. After two, a third round did so in 8 of 50 others, by 0.47 eV on average (23% of those formation energies) and up to 1.0. A state with fewer than two unpaired electrons had our DFT code's light search for lower electronic states, and its standard one lowered none of 180 such states. In 139 defects, VASP's r²SCAN levels on the same structures differed by 0.02 eV on average (0.8% of the first layer's HSE06 gap).", "notes": ["In HSE06's charge +1 the whole sheet has slid along the film, as only so small a cell allows. That is in its energy."], "conventions": "Edges, levels and orbitals count from each functional's own valence edge of monolayer MoS₂, where that layer comes nearest to the defect. A formation energy has the Fermi level there, and exchanges atoms with H₂ molecules. Atoms keep their numbers in the clean stack. The near atoms' places count from the defect's centre, with z across the layers. Each is at its periodic image nearest that, so a bond may cross the cell's edge. An IAO charge is an atom's charge in our DFT code's intrinsic atomic orbitals. A distortion leaves out any shift of the whole sheet against the film.", "band_edges_eV": {"HSE06": {"monolayer MoS₂": {"valence": 0.0, "conduction": 2.12}, "amorphous SiO₂": {"valence": -2.77, "conduction": 4.7}}, "HISS": {"monolayer MoS₂": {"valence": 0.0, "conduction": 2.14}, "amorphous SiO₂": {"valence": -3.4, "conduction": 5.14}}, "TASK": {"monolayer MoS₂": {"valence": 0.0, "conduction": 1.76}, "amorphous SiO₂": {"valence": -2.4, "conduction": 6.1}}, "r²SCAN": {"monolayer MoS₂": {"valence": 0.0, "conduction": 1.73}, "amorphous SiO₂": {"valence": -2.14, "conduction": 4.1}}}, "lowest held charges as the Fermi level rises through the gap of monolayer MoS₂": {"HSE06": ["+1", "−1"], "HISS": ["+1", "−1"], "TASK": ["+1", "0", "−1"], "r²SCAN": ["+1", "−1"]}, "charge_transition_levels": [{"charges": "+1/0", "eV": {"HSE06": 1.98, "HISS": 2.02, "TASK": 1.7, "r²SCAN": 1.71}, "against monolayer MoS₂": {"in the gap": ["HSE06", "HISS", "TASK", "r²SCAN"]}, "in_HSE06": {"both_charges_can_be_the_lowest": false, "note": "The two charges differ in their bonds, so the distortion and any relaxation energy include that rebonding, which may have a barrier.", "from the edges of monolayer MoS₂, eV": {"over_valence": 1.98, "under_conduction": 0.14}, "from the edges of amorphous SiO₂, eV": {"over_valence": 4.76, "under_conduction": 2.72}, "at the fixed atoms of charge 0": {"vertical_level_eV": 0.67, "relaxation_energy_eV": 1.31}, "eV in a cell of twice the area": 1.89}}, {"charges": "+1/−1", "eV": {"HSE06": 1.89, "HISS": 1.95, "TASK": 1.72, "r²SCAN": 1.63}, "against monolayer MoS₂": {"in the gap": ["HSE06", "HISS", "TASK", "r²SCAN"]}, "in_HSE06": {"both_charges_can_be_the_lowest": true, "mass_weighted_distortion_angstrom_root_u": 7.1, "note": "The two charges differ in their bonds, so the distortion and any relaxation energy include that rebonding, which may have a barrier.", "from the edges of monolayer MoS₂, eV": {"over_valence": 1.89, "under_conduction": 0.23}, "from the edges of amorphous SiO₂, eV": {"over_valence": 4.67, "under_conduction": 2.81}, "eV in a cell of twice the area": 1.9}}, {"charges": "0/−1", "eV": {"HSE06": 1.8, "HISS": 1.87, "TASK": 1.75, "r²SCAN": 1.56}, "against monolayer MoS₂": {"in the gap": ["HSE06", "HISS", "TASK", "r²SCAN"]}, "in_HSE06": {"both_charges_can_be_the_lowest": false, "note": "The two charges differ in their bonds, so the distortion and any relaxation energy include that rebonding, which may have a barrier.", "from the edges of monolayer MoS₂, eV": {"over_valence": 1.8, "under_conduction": 0.32}, "from the edges of amorphous SiO₂, eV": {"over_valence": 4.58, "under_conduction": 2.9}, "at the fixed atoms of charge 0": {"vertical_level_eV": 2.16}, "at the fixed atoms of charge −1": {"vertical_level_eV": 1.55, "relaxation_energy_eV": 0.26}, "eV in a cell of twice the area": 1.91}}], "U = E(q+1) + E(q−1) − 2E(q), in eV, by q": {"0": {"HSE06": -0.18, "HISS": -0.14, "TASK": 0.05, "r²SCAN": -0.15}}, "charge_states": [{"charge": "+1", "formation_energy_eV": {"HSE06": -0.53, "HISS": -0.58, "r²SCAN": -0.17}, "in_HSE06": {"net_spin_moment_mu_B": 0, "atoms": [{"atom": "H184", "bonds_angstrom": {"O147": 1.004}, "iao_charge": 0.39}], "new_bonds_angstrom": {"O147–H184": 1.0}, "largest_move_of_a_host_atom_angstrom": {"within 5 Å": 0.54, "beyond": 0.56}, "included_correction_for_periodic_images_eV": 0.13, "near_atoms_angstrom": {"S5": [0.91, -0.18, 1.01], "S34": [-2.27, -0.18, 1.01], "Mo41": [-0.68, -1.09, 2.55], "S44": [-0.67, 2.58, 1.04], "S31": [-0.68, -2.92, 1.01], "Mo12": [0.92, 1.65, 2.55], "H184": [-1.44, 2.96, -0.8], "Mo9": [2.49, -1.09, 2.56], "S14": [2.5, 2.58, 1.02], "Mo42": [-2.27, 1.65, 2.55], "S3": [2.49, -2.92, 1.03], "O147": [-2.19, 3.12, -1.45], "S4": [0.9, -0.17, 4.08], "S11": [4.07, -0.17, 1.02], "H181": [-3.04, 2.98, -0.97], "O135": [2.73, 0.52, -3.45], "S37": [-3.87, 2.57, 1.02]}}, "change of HSE06's formation energy in a cell of twice the area, eV": 0.1, "higher_forms_without_the_electronic_search": {"r²SCAN": [{"eV_higher": 0.45, "net_spin_moment_mu_B": 0, "new_bonds_angstrom": {"S5–H184": 1.36}}, {"eV_higher": 0.48, "net_spin_moment_mu_B": 0, "new_bonds_angstrom": {"S34–H184": 1.36}}, {"eV_higher": 0.91, "net_spin_moment_mu_B": 0, "new_bonds_angstrom": {"Mo42–H184": 1.98, "S44–H184": 1.43}}, {"eV_higher": 0.94, "net_spin_moment_mu_B": 0, "new_bonds_angstrom": {"S34–H184": 1.44, "Mo41–H184": 1.95}}]}}, {"charge": "0", "formation_energy_eV": {"HSE06": 1.45, "HISS": 1.43, "r²SCAN": 1.53}, "in_HSE06": {"net_spin_moment_mu_B": 1, "atoms": [{"atom": "H184", "bonds_angstrom": {"S5": 1.376}, "iao_charge": 0.1}, {"atom": "Mo9", "bonds_angstrom": {"S4": 2.355, "S10": 2.368, "S2": 2.37, "S3": 2.394, "S11": 2.396, "S5": 2.713}, "iao_charge": 0.41, "iao_charge_in_the_clean_stack": 0.41}], "new_bonds_angstrom": {"S5–H184": 1.38}, "largest_move_of_a_host_atom_angstrom": {"within 5 Å": 0.2, "beyond": 0.08}, "hirshfeld_spins": {"Mo9": 0.68, "S5": 0.11}, "hyperfine_couplings_MHz": [{"atom": "H184", "isotope": "H-1", "isotropic": 207.0, "principal_values": [205.9, 206.4, 208.6]}, {"atom": "S5", "isotope": "S-33", "isotropic": 142.0, "principal_values": [130.1, 143.4, 152.6]}, {"atom": "Mo9", "isotope": "Mo-95", "isotropic": 41.8, "principal_values": [6.2, 36.3, 83.0]}, {"atom": "Mo23", "isotope": "Mo-95", "isotropic": -5.1, "principal_values": [-8.9, -4.7, -1.7]}], "localised_orbitals": [{"eV": 0.64, "spin": "up", "filling": 1.0, "share_on_the_near_atoms": 0.75, "largest_shares": {"Mo9": 0.37, "S5": 0.11, "H184": 0.08}}], "included_correction_for_periodic_images_eV": 0.0, "near_atoms_angstrom": {"H184": [0.0, 0.0, 0.0], "S5": [0.85, -0.49, 0.96], "S44": [-0.64, 2.21, 1.13], "S34": [-2.24, -0.56, 1.13], "Mo12": [0.96, 1.29, 2.62], "Mo41": [-0.64, -1.48, 2.63], "S14": [2.57, 2.2, 1.13], "S31": [-0.62, -3.33, 1.12], "Mo42": [-2.21, 1.27, 2.67], "Mo9": [2.61, -1.51, 2.76], "O147": [-2.14, 3.22, -1.49], "H181": [-2.94, 2.8, -1.2], "S4": [0.96, -0.55, 4.14], "S11": [4.14, -0.57, 1.17], "S3": [2.56, -3.3, 1.17], "O135": [2.73, 0.69, -3.54], "S37": [-3.81, 2.18, 1.15], "S2": [2.54, -3.34, 4.26], "S10": [4.17, -0.55, 4.26]}}, "change of HSE06's formation energy in a cell of twice the area, eV": 0.0, "higher_forms_without_the_electronic_search": {"r²SCAN": [{"eV_higher": 0.03, "net_spin_moment_mu_B": 1, "new_bonds_angstrom": {"S34–H184": 1.39}}, {"eV_higher": 0.17, "net_spin_moment_mu_B": 1, "new_bonds_angstrom": {"S44–H184": 1.37}}, {"eV_higher": 0.31, "net_spin_moment_mu_B": 1, "new_bonds_angstrom": {"S44–H184": 1.35}}, {"eV_higher": 0.34, "net_spin_moment_mu_B": 1, "new_bonds_angstrom": {"S5–H184": 1.36}}]}}, {"charge": "−1", "formation_energy_eV": {"HSE06": 3.26, "HISS": 3.31, "r²SCAN": 3.09}, "in_HSE06": {"net_spin_moment_mu_B": 0, "atoms": [{"atom": "H184", "bonds_angstrom": {"S34": 1.393}, "iao_charge": 0.03}], "new_bonds_angstrom": {"S34–H184": 1.39}, "largest_move_of_a_host_atom_angstrom": {"within 5 Å": 0.41, "beyond": 1.53}, "localised_orbitals": [{"eV": 1.61, "spin": "both", "filling": 1.0, "share_on_the_near_atoms": 0.73, "largest_shares": {"Mo42": 0.39, "S34": 0.07, "H184": 0.07}}], "included_correction_for_periodic_images_eV": -0.05, "near_atoms_angstrom": {"S5": [0.97, -0.36, 1.01], "S34": [-2.21, -0.6, 0.74], "S44": [-0.66, 2.33, 1.11], "H184": [-2.2, -1.7, -0.11], "Mo41": [-0.65, -1.32, 2.48], "Mo12": [0.97, 1.45, 2.58], "S31": [-0.62, -3.19, 1.01], "S14": [2.54, 2.37, 1.04], "Mo42": [-2.21, 1.49, 2.74], "Mo9": [2.54, -1.31, 2.54], "O147": [-2.11, 3.14, -1.47], "S3": [2.54, -3.15, 1.02], "H181": [-2.91, 2.8, -1.07], "S4": [0.94, -0.41, 4.06], "S11": [4.12, -0.38, 1.01], "O135": [2.76, 0.6, -3.43], "S37": [-3.75, 2.32, 1.09]}}, "change of HSE06's formation energy in a cell of twice the area, eV": 0.11, "higher_forms_without_the_electronic_search": {"r²SCAN": [{"eV_higher": 0.55, "net_spin_moment_mu_B": 0, "new_bonds_angstrom": {"S44–H184": 1.34}, "broken_bonds_angstrom": {"Mo42–S44": 3.25}}, {"eV_higher": 0.61, "net_spin_moment_mu_B": 0, "new_bonds_angstrom": {"S34–H184": 1.34}, "broken_bonds_angstrom": {"S34–Mo41": 3.22}}]}}], "agreement_of_the_functionals": {"formation_energies_of_one_sign": "3 of 3"}, "run_times": ["r²SCAN relaxation in our DFT code, 27 runs (183 to 184 atoms): 63 to 1,431 s each on 16 vCPUs (AMD EPYC, AMD EPYC 9755, Intel Xeon, Intel Xeon 6975P-C).", "search of the defect's forms with the learned potential PET-MAD, 2 runs (184 atoms): 195 to 327 s each on 16 vCPUs (Intel Xeon).", "r²SCAN single point with a search for lower states in our DFT code, 5 runs (183 to 184 atoms): 151 to 526 s each on 16 vCPUs (AMD EPYC, Intel Xeon).", "r²SCAN rough single points on the proposed forms in our DFT code, 5 runs (184 atoms): 19 to 96 s each on 16 vCPUs (AMD EPYC, AMD EPYC 9755, Intel Xeon).", "relaxations with a learned potential, and not DFT, 6 runs (184 atoms): 6 to 13 s each on one shared H100.", "r²SCAN relaxation in our DFT code, 7 runs (184 atoms): 14 to 20 s each on one H100.", "HSE06 relaxation in our DFT code, 6 runs (183 to 184 atoms): 383 to 1,766 s each on 16 vCPUs (AMD EPYC, Intel Xeon).", "HSE06 single point with a search for lower states in our DFT code, 4 runs (183 to 184 atoms): 909 to 1,664 s each on 16 vCPUs (AMD EPYC, Intel Xeon).", "HISS single point with a search for lower states in our DFT code, 3 runs (184 atoms): 57 to 73 s each on one H100.", "HISS single point with a search for lower states in our DFT code (183 atoms): 1,029 s on 16 vCPUs (AMD EPYC).", "TASK single point with a search for lower states in our DFT code, 4 runs (183 to 184 atoms): 193 to 542 s each on 16 vCPUs (AMD EPYC, Intel Xeon).", "HSE06 single point with a search for lower states in our DFT code, 3 runs (184 atoms): 33 to 53 s each on one H100.", "HSE06 relaxation in our DFT code (366 atoms): 61 s on one H200.", "HSE06 relaxation in our DFT code, 3 runs (367 atoms): 39 to 46 s each on one H100."]}